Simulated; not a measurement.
{"formula": "Fe2Co3", "space_group": "I4/mmm", "property": "plasma frequency and Fermi velocity", "method": {"name": "r²SCAN", "program": "The DFT code and BoltzTraP2 26.3.1", "known_error": "In our tests on 28 metals, its plasma frequencies missed the measured ones by 13% in the median and were mostly too high, most of all in the magnets Fe and FeSn, at 1.7 and 2.6 times the measured."}, "notes": ["BoltzTraP2 interpolated the bands from 918 irreducible k-points. The sums over the Fermi surface are at 300 K, without spin–orbit coupling. The plasma frequency is Drude's, unscreened. All electrons are taken to have one mean free path λ, which isn't calculated. Correlations that make electrons heavier are left out.", "These are the figures of the magnetic order that is given, and can change much with that order.", "The remaining notes are on the crystal's structure and ground state.", "r²SCAN can give a metal moments that are too large, or that the real one lacks, and can choose the wrong order."], "structure": {"cell": {"a": 2.826, "c": 14.147}, "sites": [["Fe", "4e", 0, 0, 0.399], ["Co", "2a", 0, 0, 0], ["Co", "4e", 0, 0, 0.199]], "relaxed_in": "r²SCAN", "starting_structure": "a calculated one from the Alexandria database"}, "values": {"plasma_frequency_eV": 6.8, "rms_fermi_velocity_1e5_m_per_s": 6.83, "resistivity_times_mean_free_path_1e-16_ohm_m2": 9.26, "lowest_plasma_frequency_eV": 6.7, "highest_plasma_frequency_eV": 6.85, "resistivity_times_mean_free_path_along_best_axis_1e-16_ohm_m2": 8.31, "resistivity_times_mean_free_path_along_worst_axis_1e-16_ohm_m2": 12.0, "spin_polarisation_of_current_percent": 76}, "ground_state": {"method": "r²SCAN", "program": "dft", "energy_above_hull_meV_per_atom": 0, "magnetic_order": "ferromagnetic"}, "notes_on_the_results": {"notes": ["The plasma frequency is 6.85 eV in the ab plane and 6.70 along c, with a root mean square of 6.80.", "The resistivity times λ is 8.31 × 10⁻¹⁶ Ω m² in the ab plane and 12.0 along c, with a harmonic mean of 9.26.", "The mean plasma frequency is 6.39 eV for the majority spin and 2.34 eV for the minority spin, which add in squares. In these sums the two spins have 0.13 and 0.30 states per eV and atom, with root-mean-square velocities of 11.6 and 2.82 × 10⁵ m/s. With one relaxation time, the current's spin polarisation is 76%, in favour of the majority spin."]}, "run_times": {"this_property": ["r²SCAN single point with band energies (5 atoms, 1,600 k-points, bands at 157 k-points, spin-polarised): 25 s on 4 vCPUs (AMD EPYC).", "r²SCAN single point with band energies, 5 runs (5 atoms, 1,600 k-points, spin-polarised): from 10 s (bands at 302 k-points) to 16 s (bands at 459 k-points) on 16 vCPUs (AMD EPYC), summing to 63 s.", "BoltzTraP2, band interpolation and Boltzmann transport, 3 runs (5 atoms, 10 bands): from 23 s (302 irreducible k-points) to 25 s (918 irreducible k-points) on 4 vCPUs (Intel Xeon), summing to 72 s.", "Together these used 23 vCPU-minutes."]}}